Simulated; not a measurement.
{"formula": "Al2SbAs", "space_group": "P-4m2", "property": "a dopant's or impurity's charge states, levels and formation energy", "of": {"defect": "H on Sb's site"}, "series": ["Guests on Sb's site in Al2SbAs (P-4m2)", "H on Sb's site in different crystals"], "results": {"r²SCAN+rVV10": {"method": {"name": "r²SCAN+rVV10 supercell at one k-point, searched from several starting structures in PBEsol, corrected for its size, and set against HSE06's band edges, with the energies of the states that are stable or nearly so from a larger supercell of 96 atoms at four k-points", "program": "VASP 6.6.1 for the supercells and the alignment of the band edges, and our DFT code for the host's permittivities, gap in HSE06 and competing phases, with our own scripts for the search, the relaxations and the size correction", "known_error": "As it's run here, against 16 measured levels of s and p elements on a site (12 in Si or Ge), this method was 0.09 eV off on average, or 7% of the gap (34% at worst), where guessing mid-gap is 31% off. That passed our mark. It gave no value for 2 more. The tests of the method as it's run here weren't blind: the calculation, and our rules for which values count, were refined after results on those cases had been seen, though nothing was fitted to them. Formation energies were checked only for 8 interstitial 3d metals in Si, and were 0.43 eV (16%) from measured ones on average, and mostly too low.", "formation_energies": "They are VASP's, all raised by 0.07 eV, which is our DFT code's difference from it on single points at a charge of 0, each with its own elements. That is because VASP's PAW files here are lighter."}, "values": {"host_band_gap_in_HSE06_eV": 1.33, "stable_charges": [2, 0], "transition_levels": [{"charges": "+2/0", "above_valence_band_eV": 0.23, "below_conduction_band_eV": 1.1}], "formation_energy_with_fermi_level_at_valence_band_top_eV": {"+2": 2.03, "+1": 2.4, "0": 2.49, "-1": 3.99, "-2": 5.39}, "formation_energy_with_fermi_level_in_mid_gap_eV": 2.49, "growth_for_these_energies": {"favours_the_defect": "most", "chemical_potentials_from_elements_at_0_K_eV": {"H": -0.71, "Sb": -0.48}, "in_equilibrium_with": ["the phases into which the crystal would decompose, in its place", "elemental Al", "H₂ gas at 1000 K and 1 bar", "solid AlSb from the Materials Project"]}}, "bader_charges": {"method": "Bader's partition of r²SCAN+rVV10's density in our DFT code, on VASP's structures and spins, in units of e. They are usually much smaller than formal charges.", "by_the_cell's_charge": {"+2": {"guest": -0.8, "atom_that_it_replaces": -1.91, "nearest_neighbours": [{"element": "Al", "count": 2, "mean_charge": 2.0, "in_the_perfect_crystal": 1.99}]}, "0": {"guest": -0.82, "atom_that_it_replaces": -1.91, "nearest_neighbours": [{"element": "Al", "count": 2, "mean_charge": 1.97, "in_the_perfect_crystal": 1.99}]}}}, "second_code": {"method": "Our DFT code repeated the stable states in r²SCAN+rVV10 as single points on VASP's structures and spins, with its own PAW files and its own energies of the elements. It then searched each for a lower electronic state, with the spin free and the atoms held. The structures, the band edges, any change in a larger supercell and any hydrogen-like estimate are taken from the first calculation, so those aren't checked.", "levels_above_valence_band": {"(+2/0)": {"VASP_eV": 0.23, "dft_eV": 0.27, "difference_as_percent_of_the_gap": 2.5}}, "formation_energy_from_the_elements_in_mid_gap": {"VASP_eV": 2.2, "dft_eV": 2.26, "difference_as_percent": 3.0}, "search_by_charge": {"+2": "It found no state more than 0.05 eV lower.", "0": "It found no state more than 0.05 eV lower."}}}, "HSE06": {"method": {"name": "HSE06 supercell at one k-point, with the atoms relaxed from where r²SCAN+rVV10 left them after a search in PBEsol, and corrected for its size, with r²SCAN+rVV10's changes of energy in a larger supercell of 96 atoms at four k-points", "program": "Our DFT code, after the semilocal runs in VASP 6.6.1, with our own scripts for the search, the relaxations and the size correction", "known_error": "As it's run here, against 18 measured levels of s and p elements on a site (13 in Si or Ge), this method was 0.08 eV off on average, or 9% of the gap (36% at worst), and mostly too high, where guessing mid-gap is 32% off. That passed our mark. The tests of the method as it's run here weren't blind: the calculation, and our rules for which values count, were refined after results on those cases had been seen, though nothing was fitted to them."}, "values": {"host_band_gap_eV": 1.34, "stable_charges": [2, 0], "transition_levels": [{"charges": "+2/0", "above_valence_band_eV": 0.26, "below_conduction_band_eV": 1.08}]}}, "DD-RSH-CAM": {"method": {"name": "DD-RSH-CAM supercell at one k-point, with the atoms relaxed from where r²SCAN+rVV10 left them after a search in PBEsol, and corrected for its size, with r²SCAN+rVV10's changes of energy in a larger supercell of 96 atoms at four k-points", "program": "Our DFT code, after the semilocal runs in VASP 6.6.1, with our own scripts for the search, the relaxations and the size correction", "known_error": "As it's run here, against 16 measured levels of s and p elements on a site (13 in Si or Ge), this method was 0.10 eV off on average, or 10% of the gap (42% at worst), and mostly too high, where guessing mid-gap is 31% off. That passed our mark. It gave no value for 2 more. The tests of the method as it's run here weren't blind: the calculation, and our rules for which values count, were refined after results on those cases had been seen, though nothing was fitted to them."}, "values": {"host_band_gap_eV": 1.42, "stable_charges": [2, 0], "transition_levels": [{"charges": "+2/0", "above_valence_band_eV": 0.27, "below_conduction_band_eV": 1.15}]}}}, "formation_energy_from_the_elements_in_mid_gap": {"about": "The guest comes from its element at 0 K, and any atom that it replaces returns to its own, so no compound limits their chemical potentials. The Fermi level is in the middle of HSE06's gap, and each method has its own lowest charge there. The elements have r²SCAN's structures and magnetic orders in each method, but for weak moments and moves worth under 0.05 eV, and any change that r²SCAN found in a larger supercell is added in each. Unless it's noted otherwise, the r²SCAN and rev-vdW-DF2 values are VASP's, shifted by our DFT code's difference from it on single points in r²SCAN. The HSE06 value comes from the same code and supercells as its levels, with no dispersion forces. The rev-vdW-DF2 value comes from single points in VASP on r²SCAN's structures and spins, at each charge within 0.5 eV of the lowest in r²SCAN. HSE06's and rev-vdW-DF2's formation energies haven't been checked against measurements.", "r²SCAN+rVV10": {"program": "VASP, shifted towards our DFT code", "charge": 0, "energy_eV": 2.26}, "HSE06": {"program": "our DFT code", "charge": 0, "energy_eV": 2.31, "by_charge_with_fermi_level_at_valence_band_top_eV": {"+2": 1.79, "0": 2.31}}, "rev-vdW-DF2": {"program": "VASP, shifted towards our DFT code", "charge": 0, "energy_eV": 1.67}, "agreement": {"on_the_sign": "they agree", "spread_eV": 0.64, "spread_as_percent_of_the_mean_size": 31}}, "explaining_quantities": {"about": "These are for the first supercell, and the charges that came out stable, except those whose energy is only an estimate. Each functional relaxes from the last one's structure, and stops once it's predicted to gain under 8 meV more (16 in r²SCAN, after its first step), so distances may be a few hundredths of an Å off its own minimum, or still the last one's. One k-point can split bonds that should be equal, by as much as 6% for a soft centre in a narrow gap, and so a splitting of that size doesn't show a real distortion. A guest's move off its site may be false too. Orbitals are Kohn–Sham ones at the supercell's one k-point, which misses the band edges, and count from that functional's own valence-band top with no correction for the cell's charge, so they aren't transition levels. The nearest atoms needn't all be bonded.", "host_band_edges_on_r²SCAN+rVV10's_structure_with_the_mean_potentials_aligned": {"r²SCAN+rVV10": {"valence_band_top_eV": 0.0, "conduction_band_bottom_eV": 1.02}, "HSE06": {"valence_band_top_eV": -0.25, "conduction_band_bottom_eV": 1.08}}, "host_static_permittivity_in_r²SCAN_principal_values": [11.1, 11.1, 11.2], "r²SCAN+rVV10": {"moments_and_shares": "within VASP's atomic spheres", "nearest_atoms_of_the_replaced_atom_Å": {"Al": [2.63, 2.63, 2.63, 2.63]}, "by_charge": {"+2": {"no_atom_moved_in_this_functional": true, "nearest_atoms_Å": {"Al": [1.87, 1.89], "As": [3.44, 3.44]}, "guest_off_its_site_Å": 1.2, "largest_move_of_a_host_atom_Å": 0.52, "the_cell's_moment_μB": 0, "highest_filled_orbital": {"eV": -0.39, "percent_on_the_guest": 0}, "lowest_empty_orbital": {"eV": 1.03, "percent_on_the_guest": 1}}, "0": {"nearest_atoms_Å": {"Al": [1.86, 1.86], "As": [3.36, 3.36]}, "guest_off_its_site_Å": 1.43, "largest_move_of_a_host_atom_Å": 0.66, "the_cell's_moment_μB": 0, "highest_filled_orbital": {"eV": -0.26, "percent_on_the_guest": 0}, "lowest_empty_orbital": {"eV": 1.45, "percent_on_the_guest": 1}}}}, "HSE06": {"moments_and_shares": "Hirshfeld's and Voronoi's, in our DFT code", "nearest_atoms_of_the_replaced_atom_Å": {"Al": [2.62, 2.62, 2.63, 2.63]}, "by_charge": {"+2": {"nearest_atoms_Å": {"Al": [1.89, 1.89], "As": [3.43, 3.44]}, "guest_off_its_site_Å": 1.22, "largest_move_of_a_host_atom_Å": 0.55, "the_cell's_moment_μB": 0, "highest_filled_orbital": {"eV": -0.44, "percent_on_the_guest": 0}, "lowest_empty_orbital": {"eV": 1.43, "percent_on_the_guest": 5}}, "0": {"nearest_atoms_Å": {"Al": [1.86, 1.86], "As": [3.38, 3.38]}, "guest_off_its_site_Å": 1.41, "largest_move_of_a_host_atom_Å": 0.66, "the_cell's_moment_μB": 0, "highest_filled_orbital": {"eV": -0.3, "percent_on_the_guest": 0}, "lowest_empty_orbital": {"eV": 1.79, "percent_on_the_guest": 3}}}}, "DD-RSH-CAM": {"moments_and_shares": "Hirshfeld's and Voronoi's, in our DFT code", "nearest_atoms_of_the_replaced_atom_Å": {"Al": [2.62, 2.62, 2.63, 2.63]}, "by_charge": {"+2": {"nearest_atoms_Å": {"Al": [1.87, 1.88], "As": [3.43, 3.43]}, "guest_off_its_site_Å": 1.22, "largest_move_of_a_host_atom_Å": 0.53, "the_cell's_moment_μB": 0, "highest_filled_orbital": {"eV": -0.44, "percent_on_the_guest": 0}, "lowest_empty_orbital": {"eV": 1.49, "percent_on_the_guest": 6}}, "0": {"nearest_atoms_Å": {"Al": [1.85, 1.85], "As": [3.37, 3.38]}, "guest_off_its_site_Å": 1.41, "largest_move_of_a_host_atom_Å": 0.66, "the_cell's_moment_μB": 0, "highest_filled_orbital": {"eV": -0.29, "percent_on_the_guest": 0}, "lowest_empty_orbital": {"eV": 1.85, "percent_on_the_guest": 3}}}}}, "structure": {"host": {"relaxed_in": "r²SCAN+rVV10", "relaxed_by": "our DFT code", "cell": {"a": 4.179, "c": 5.918}, "sites": [["Al", "2g", 0, 0.5, 0.2691], ["Sb", "1a", 0, 0, 0], ["As", "1c", 0.5, 0.5, 0.5]], "starting_structure": "an ordered model of a disordered alloy, made by putting other elements into a structure from the Materials Project or the Crystallography Open Database and relaxing it with the learned potential PET-OMat"}, "defect_in_r²SCAN+rVV10": {"supercell_vectors_Å": [[-4.179, -8.358, -5.918], [4.179, -8.358, 5.918], [-8.358, 4.179, 5.918]], "the_16_nearest_atoms_from_the_guest_by_charge_Å": {"+2": [["Al", -0.02, -1.8, 0.51], ["Al", 0.0, 1.82, 0.51], ["As", -2.12, -2.04, 1.77], ["As", 2.09, -2.06, 1.8], ["As", -2.12, 2.05, 1.78], ["As", 2.1, 2.08, 1.79], ["Al", 2.11, 0.01, 3.18], ["Al", -2.14, 0.0, 3.17], ["Al", 2.42, -0.01, -3.13], ["Al", -2.45, -0.03, -3.19], ["Sb", -0.04, -3.91, -1.2], ["Sb", 0.01, 3.91, -1.21], ["Sb", 4.1, -0.01, -1.16], ["Sb", -4.1, -0.03, -1.19], ["Al", -4.14, 2.1, 0.35], ["Al", 4.14, -2.12, 0.42]], "0": [["Al", 0.0, 1.82, 0.35], ["Al", -0.01, -1.83, 0.33], ["As", -2.13, -2.07, 1.58], ["As", -2.14, 2.05, 1.58], ["As", 2.11, 2.07, 1.62], ["As", 2.11, -2.08, 1.61], ["Al", -1.44, -0.04, -3.11], ["Al", 1.43, -0.04, -3.13], ["Al", 2.11, -0.01, 2.99], ["Al", -2.16, -0.01, 2.96], ["Sb", 3.76, -0.02, -1.52], ["Sb", -3.79, -0.02, -1.52], ["Sb", 0.07, 3.92, -1.39], ["Sb", -0.05, -3.96, -1.37], ["Sb", -0.03, -0.02, 4.53], ["Al", 4.11, -2.06, 0.13]]}}}, "notes": {"on all the methods": ["Charges from +2 to −2 were calculated, in a supercell of 48 atoms whose images lie 11.1 Å apart. There, at one mean-value k-point, away from Γ, VASP relaxed 71 defect structures with PBEsol, and then, with r²SCAN+rVV10, the best at each charge that the defect held. A relaxation stops, often at its first step in the second functional, once it is predicted to gain under 4 meV more in the first or 8 meV in the second (16 after its first step), and that gain is counted. One that runs out of steps may have up to 50 meV left. The size correction (after Kumagai and Oba) uses a static permittivity of 11.1 to 11.2 by axis. Of the structures in PBEsol, 44 began from random distortions, at charges of +2, +1, 0, −1 and −2. Where PBEsol left other forms near the best there, the lowest few were relaxed in r²SCAN+rVV10 too. Last, seven in PBEsol began from the best structure of a nearby charge. That stage, with its finds carried to nearby charges, lowered the first supercell's own state by 0.05 eV at −1.", "That near the valence-band top, and at so high a charge, (+2/0) may not lie in the gap at all, given the error of the correction for the cell's size.", "Only the nearest neighbours are listed, so longer bonds may be left out.", "Every value leaves out spin–orbit coupling, which in r²SCAN+rVV10 narrows the host's gap by 0.17 eV (17%).", "The host was relaxed with its symmetry kept. On a coarser k-mesh that both codes took, VASP's gap with the supercell's PAW files differs from our DFT code's in HSE06 by +0.025 eV (+1.9%), and in DD-RSH-CAM by +0.101 eV (+7.2%). The conduction-band bottom is set by our DFT code's gap, so depths below it from VASP's cells would change by as much against VASP's own.", "DD-RSH-CAM's share of exact exchange comes from the electronic permittivity in r²SCAN, and wasn't made self-consistent. Fitted to the screening in the random-phase approximation on r²SCAN's bands, its inverse range is 1.17 Å⁻¹.", "The search can still miss a lower structure. In 91 settled defects of a random sample, twelve further random starting structures at each charge that they held lowered the least energy at some Fermi level by over 0.1 eV in 11, in r²SCAN's first supercell. The median of those falls was 0.4 eV (17% of the gap), and the largest 1.9 eV. Counting unstable charges too, 27 of 424 states fell by over 0.1 eV. This record's values include no such further random structures.", "At a charge of −1, the stage with random starts replaced the search's earlier state, for a gain of under 0.5 eV. That earlier state didn't go on to any larger supercell or hybrid, where it could be the lower. ", "To scale any error here, 0.1 eV is 7.5% of this crystal's gap in HSE06. The tests and other runs of ours that the methods' notes cite mostly used earlier builds of the programs."], "on r²SCAN+rVV10": ["Aligned by the mean electrostatic potential, HSE06's valence-band top lies 0.25 eV below r²SCAN+rVV10's, and its conduction-band bottom 0.06 eV above r²SCAN+rVV10's, whose gap is 1.02 eV with the supercell's settings. Unless it is said below, a deep level stays put while those edges move, so its depth changes by that edge's shift.", "With r²SCAN+rVV10, VASP also relaxed the states that are stable or nearly so in a larger supercell, of 96 atoms whose images lie 14.5 Å apart, and corrected them likewise. That changed their energies by +0.01 eV at +2, +0.04 eV at +1, +0.09 eV at 0, +0.02 eV at −1 and −0.03 eV at −2. In that cell they and the perfect crystal were last relaxed with four k-points in place of one, which by itself changed their energies by up to 0.14 eV. The results include those changes, while the structures and the relaxation that follows a capture are the first cell's. Any other charge takes the change of the nearest one that was repeated. Counting from the valence-band top, the first cell alone gave (+2/0) at 0.19 eV.", "The level (+2/0) takes more than one electron at once (negative U), and there the charge +1 lies 0.14 eV higher. No negative state was found to be stable in the gap (though the crossing (0/−1) lies only 0.17 eV inside the conduction band).", "At a charge of +2, it has 2 Al at 1.88 Å, where Sb had 4 Al at 2.63 Å (of which 2 Al are now 3.96 to 4.02 Å away), and lies 1.2 Å off the site. At a charge of 0, it has 2 Al at 1.86 Å, where Sb had 4 Al at 2.63 Å (of which 2 Al are now 3.44 Å away), and lies 1.4 Å off the site.", "At a charge of −2 it or the atoms near it can rearrange, but the best such structure that was found misses being stable by 0.24 eV where it comes nearest: it has 2 Al at 1.73 Å, where Sb had 4 Al at 2.63 Å (of which 2 Al are now 3.31 Å away), and lies 1.6 Å off the site, and 4 Al atoms have moved 0.6 to 0.8 Å towards the defect's site.", "These energies put the crystal 37 meV per atom above its competing phases of other formulas, so it is taken as level with them, which narrows the chemical potentials' range or fixes them.", "At a charge of +2 the defect can capture an electron from the conduction-band bottom, which frees 0.96 eV. The atoms then move, by 5.2 amu^½ Å in mass-weighted distance, and give 0.52 eV to phonons, so the emission peaks at 0.44 eV. Of that relaxation, 0.02 eV is the correction for the cell's size, mostly for the ions' polarisation beyond it. The motion and its forces are only those within the cell. By the forces that set off that motion, the phonons' mean energy is 19 meV, and so the Huang–Rhys factor is 27. That makes the band 0.24 eV wide at half its height in the cold, and 0.39 eV at 300 K. The two states' parabolas cross 0.09 eV up, which is the classical barrier to capture without light. Any error in HSE06's gap passes into these energies. This capture is at the level (+2/+1), 0.37 eV above the valence-band top and 0.96 eV below the conduction-band bottom. That isn't among the levels above, since the state at a charge of +1 misses being stable by 0.14 eV where it comes nearest. In that state, with one unpaired electron and 43% of the atoms' spin on two Al, it has 2 Al at 1.86 Å, where Sb had 4 Al at 2.63 Å (of which 2 Al are now 3.63 to 3.67 Å away), and lies 1.3 Å off the site. Stiff modes rule the phonons' mean energy, so the Huang–Rhys factor is a lower bound. In our tests of an earlier version of this method in GaN, emission peaks were 0.15 to 0.9 eV too low, or 4 to 26% of its gap.", "H₂ is taken as no richer than at 1000 K and 1 bar, and all else is at 0 K.", "The level (+2/0) lies inside r²SCAN's own valence band, and would leave the gap if it moved with that edge to HSE06's.", "The chemical potentials rest on energies at 0 K in r²SCAN+rVV10, by our DFT code, of the elements, the host and any competing phases, each relaxed within its symmetry and searched for lower magnetic states in small cells. Those phases were picked from lists of known and predicted crystals by earlier calculations and learned potentials' estimates, so one may have been missed. Unmeasured cells that seem to be only the host with a little of the guest weren't counted."], "on HSE06": ["Our DFT code then relaxed the perfect cell and five of the defect's structures in HSE06, on the same lattice but without dispersion forces. The perfect cell's atoms moved by up to 0.01 Å, which gained 0.01 eV, and the defect's structures were given the same moves beforehand. The valence-band top and the gap of 1.34 eV are HSE06's by our DFT code for the crystal's own cell, whose atoms were relaxed likewise, but on a k-mesh and with its symmetry kept. That widened the gap by 0.01 eV.", "At each structure's end our DFT code searched for a lower electronic state, with the net spin free. The atoms were held in that search, so it can miss a state that is lower only once they have moved. For the states that count it found none more than 0.03 eV lower.", "With r²SCAN+rVV10, VASP also relaxed the states that are stable or nearly so in a larger supercell, of 96 atoms whose images lie 14.5 Å apart, and corrected them likewise. That changed their energies by +0.01 eV at +2, +0.04 eV at +1, +0.09 eV at 0, +0.02 eV at −1 and −0.03 eV at −2. In that cell they and the perfect crystal were last relaxed with four k-points in place of one, which by itself changed their energies by up to 0.14 eV. HSE06 wasn't run in that cell, and its energies at those charges are given the same changes. Any other charge takes the change of the nearest one that was repeated.", "As the Fermi level rises through the gap, the defect's charge goes from +2 to 0. (+2/0) lies 0.26 eV above the valence-band top and 1.08 eV below the conduction-band bottom. It takes more than one electron at once (negative U), and there the charge +1 lies 0.23 eV higher. No negative state was found to be stable in the gap (though the crossing (0/−1) lies only 0.16 eV inside the conduction band).", "Counting from the valence-band top, the study from r²SCAN+rVV10's energies, in HSE06's gap of 1.33 eV on r²SCAN's structure, has (+2/0) at 0.23 eV.", "At a charge of +2, it has 2 Al at 1.89 Å, where Sb had 4 Al at 2.62 Å (of which 2 Al are now 3.99 to 4.06 Å away), and lies 1.2 Å off the site. At a charge of 0, it has 2 Al at 1.86 Å, where Sb had 4 Al at 2.62 Å (of which 2 Al are now 3.42 Å away), and lies 1.4 Å off the site.", "At a charge of −2 it can rearrange, but the best such structure that was found misses being stable by 0.16 eV where it comes nearest: it has 2 Al at 1.74 Å, where Sb had 4 Al at 2.62 Å (of which 2 Al are now 3.34 Å away), and lies 1.7 Å off the site, and 4 Al atoms have moved 0.6 to 0.8 Å towards the defect's site.", "The defect's own relaxation in HSE06 gained 0.01 eV at +2, 0.01 eV at +1, 0.01 eV at 0, 0.01 eV at −1 and 0.02 eV at −2.", "The following capture's numbers are only for information, and aren't settled, since one of its two states isn't counted as stable. At a charge of +2 the defect can capture an electron from the conduction-band bottom, which frees 0.86 eV. The atoms then move, by 5.2 amu^½ Å in mass-weighted distance, and give 0.47 eV to phonons, so the emission peaks at 0.39 eV. Of that relaxation, 0.02 eV is the correction for the cell's size, mostly for the ions' polarisation beyond it. The motion and its forces are only those within the cell. By the forces that set off that motion, the phonons' mean energy is 17 meV, and so the Huang–Rhys factor is 27. That makes the band 0.21 eV wide at half its height in the cold, and 0.37 eV at 300 K. The two states' parabolas cross 0.08 eV up, which is the classical barrier to capture without light. Any error in HSE06's gap passes into these energies. This capture is at the level (+2/+1), 0.49 eV above the valence-band top and 0.86 eV below the conduction-band bottom. That isn't among the levels above, since the state at a charge of +1 misses being stable by 0.23 eV where it comes nearest. In that state, with one unpaired electron and 54% of the atoms' spin on two Al, it has 2 Al at 1.88 Å, where Sb had 4 Al at 2.62 Å (of which 2 Al are now 3.63 to 3.66 Å away), and lies 1.3 Å off the site."], "on DD-RSH-CAM": ["Our DFT code then relaxed the perfect cell and five of the defect's structures in DD-RSH-CAM, on the same lattice but without dispersion forces. The perfect cell's atoms moved by up to 0.01 Å, which gained 0.00 eV, and the defect's structures were given the same moves beforehand. The valence-band top and the gap of 1.42 eV are DD-RSH-CAM's by our DFT code for the crystal's own cell, whose atoms were relaxed likewise, but on a k-mesh and with its symmetry kept. That widened the gap by 0.01 eV. DD-RSH-CAM's share of exact exchange falls from 100% at short range to 11% at long range, which is the inverse of the crystal's electronic permittivity, and is half way between at 0.4 Å.", "At each structure's end our DFT code searched for a lower electronic state, with the net spin free. The atoms were held in that search, so it can miss a state that is lower only once they have moved. For the states that count it found none more than 0.03 eV lower.", "With r²SCAN+rVV10, VASP also relaxed the states that are stable or nearly so in a larger supercell, of 96 atoms whose images lie 14.5 Å apart, and corrected them likewise. That changed their energies by +0.01 eV at +2, +0.04 eV at +1, +0.09 eV at 0, +0.02 eV at −1 and −0.03 eV at −2. In that cell they and the perfect crystal were last relaxed with four k-points in place of one, which by itself changed their energies by up to 0.14 eV. DD-RSH-CAM wasn't run in that cell, and its energies at those charges are given the same changes. Any other charge takes the change of the nearest one that was repeated.", "As the Fermi level rises through the gap, the defect's charge goes from +2 to 0. (+2/0) lies 0.27 eV above the valence-band top and 1.15 eV below the conduction-band bottom. It takes more than one electron at once (negative U), and there the charge +1 lies 0.22 eV higher. No negative state was found to be stable in the gap (though the crossing (0/−2) lies only 0.02 eV inside the conduction band).", "Counting from the valence-band top, the study from r²SCAN+rVV10's energies, in HSE06's gap of 1.3 eV, has (+2/0) at 0.23 eV. That puts (+2/0) 1.10 eV below HSE06's conduction-band bottom.", "At a charge of +2, it has 2 Al at 1.87 Å, where Sb had 4 Al at 2.62 Å (of which 2 Al are now 3.98 to 4.05 Å away), and lies 1.2 Å off the site. At a charge of 0, it has 2 Al at 1.85 Å, where Sb had 4 Al at 2.62 Å (of which 2 Al are now 3.41 Å away), and lies 1.4 Å off the site.", "At a charge of −2 it can rearrange, but the best such structure that was found misses being stable by 0.04 eV where it comes nearest: it has 2 Al at 1.74 Å, where Sb had 4 Al at 2.62 Å (of which 2 Al are now 3.34 Å away), and lies 1.7 Å off the site, and 4 Al atoms have moved 0.6 to 0.8 Å towards the defect's site.", "The defect's own relaxation in DD-RSH-CAM gained 0.00 eV at +2, 0.01 eV at +1, 0.01 eV at 0, 0.01 eV at −1 and 0.01 eV at −2.", "The following capture's numbers are only for information, and aren't settled, since one of its two states isn't counted as stable. At a charge of +2 the defect can capture an electron from the conduction-band bottom, which frees 0.93 eV. The atoms then move, by 5.2 amu^½ Å in mass-weighted distance, and give 0.44 eV to phonons, so the emission peaks at 0.49 eV. Of that relaxation, 0.02 eV is the correction for the cell's size, mostly for the ions' polarisation beyond it. The motion and its forces are only those within the cell. By the forces that set off that motion, the phonons' mean energy is 16 meV, and so the Huang–Rhys factor is 27. That makes the band 0.20 eV wide at half its height in the cold, and 0.36 eV at 300 K. The two states' parabolas cross 0.14 eV up, which is the classical barrier to capture without light. Any error in DD-RSH-CAM's gap passes into these energies. This capture is at the level (+2/+1), 0.49 eV above the valence-band top and 0.93 eV below the conduction-band bottom. That isn't among the levels above, since the state at a charge of +1 misses being stable by 0.22 eV where it comes nearest. In that state, with one unpaired electron and 53% of the atoms' spin on two Al, it has 2 Al at 1.86 Å, where Sb had 4 Al at 2.62 Å (of which 2 Al are now 3.62 to 3.65 Å away), and lies 1.3 Å off the site."]}, "run_times": ["HSE06 single point, with a search for lower states, in our DFT code, 2 runs (48 atoms): 603 to 955 s each on 8 vCPUs (Intel Xeon).", "HSE06 relaxation, with a search for lower states, in our DFT code, 6 runs (48 atoms): 164 to 1,562 s each on 8 vCPUs (AMD EPYC, Intel Xeon).", "HSE06 band edges of the host in our DFT code, 2 runs (4 atoms): 21 s each on 16 vCPUs (Intel Xeon).", "HSE06 relaxation of the host's own cell in our DFT code (4 atoms): 9 s on 8 vCPUs (AMD EPYC).", "DD-RSH-CAM single point, with a search for lower states, in our DFT code, 2 runs (48 atoms): 384 to 586 s each on 8 vCPUs (Intel Xeon).", "DD-RSH-CAM relaxation, with a search for lower states, in our DFT code, 6 runs (48 atoms): 315 to 1,290 s each on 8 vCPUs (Intel Xeon).", "DD-RSH-CAM band edges of the host in our DFT code, 2 runs (4 atoms): 25 to 28 s each on 16 vCPUs (Intel Xeon).", "DD-RSH-CAM relaxation of the host's own cell in our DFT code (4 atoms): 16 s on 8 vCPUs (Intel Xeon).", "HSE06 single point of a reference in our DFT code, 2 runs (2 atoms): 5 to 39 s each on 8 vCPUs (AMD EPYC).", "r²SCAN+rVV10 single point, with a search for lower states, in our DFT code, 3 runs (48 atoms): 91 to 107 s each on 8 vCPUs (Intel Xeon).", "r²SCAN+rVV10 single point of a reference in our DFT code, 2 runs (2 atoms): 4 s each on 8 vCPUs (AMD EPYC)."]}